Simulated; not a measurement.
{"formula": "Mg2PdO4", "space_group": "Imma", "property": "electric field gradients and quadrupole couplings", "method": {"name": "r²SCAN", "program": "dft", "known_error": "In our tests on 74 crystals, 83 quadrupole couplings of various elements lay typically 10% from the measured ones, and within 25% four times in five, though small ones can be far off."}, "notes": ["The gradients are for atoms at rest. Vzz is the tensor's principal value of largest size. A coupling is the size of eQVzz/h, for the isotope's tabulated quadrupole moment Q (Stone, IAEA, INDC(NDS)-0833, 2021). A site's number counts its element's sites in the structure's order."], "caution": "The crystal's structure or ground state is in some doubt; see the notes after the results.", "structure": {"cell": {"a": 5.928, "b": 6.043, "c": 8.519}, "sites": [["Mg", "4c", 0.25, 0.25, 0.25], ["Mg", "4e", 0, 0.25, 0.6425], ["Pd", "4a", 0, 0, 0], ["O", "8h", 0, 0.0194, 0.2355], ["O", "8i", 0.2265, 0.25, 0.0029]], "relaxed_in": "r²SCAN", "starting_structure": "a calculated one, made by putting other elements into a structure from the Materials Project or the Crystallography Open Database and relaxing it with the learned potential PET-OMat"}, "values": {"sites": {"Mg1": {"Vzz_1e21_V_per_m2": 1.74, "asymmetry": 0.22, "Vzz_axis": "at 85° to its shortest bond (to O)", "isotope": "25Mg", "quadrupole_coupling_size_MHz": 8.37, "highest_NQR_line_MHz": 2.49}, "Mg2": {"Vzz_1e21_V_per_m2": -1.38, "asymmetry": 0.59, "Vzz_axis": "along b", "isotope": "25Mg", "quadrupole_coupling_size_MHz": 6.66, "highest_NQR_line_MHz": 1.88}, "Pd": {"Vzz_1e21_V_per_m2": null}, "O1": {"Vzz_1e21_V_per_m2": 13.1, "asymmetry": 0.11, "isotope": "17O", "quadrupole_coupling_size_MHz": 8.08, "highest_NQR_line_MHz": 2.42}, "O2": {"Vzz_1e21_V_per_m2": -12.5, "asymmetry": 0.31, "isotope": "17O", "quadrupole_coupling_size_MHz": 7.74, "highest_NQR_line_MHz": 2.28}}}, "ground_state": {"method": "r²SCAN", "program": "dft", "energy_above_hull_meV_per_atom": 17, "magnetic_order": "none"}, "notes_on_the_results": {"notes": ["In 10²¹ V/m², Vzz comes out as −10.4 (asymmetry 0.10) at Pd. That isn't given as a value, since it's what is left of large parts that cancel, on which our codes have disagreed.", "The remaining notes are on the crystal's structure and ground state.", "The crystal lies 17 meV per atom above another structure of this formula, one built by analogy with a form of Ni₂PdO₄, in space group Cmmm.", "In our tests on compounds of Rh, Ir, Pd, Pt or Au with oxygen or a halogen, so narrow a gap in r²SCAN was typically 45 to 65% narrower than HSE06's, which may itself be too wide."]}, "run_times": {"this_property": ["r²SCAN single point with electric field gradients (14 atoms, 288 k-points): 12 s on 4 vCPUs (AMD EPYC)."]}}